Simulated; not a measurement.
{"formula": "Y3Al5O12", "space_group": "Ia-3d", "property": "a dopant's or impurity's charge states, levels and formation energy", "of": {"defect": "Mo on Y's site"}, "series": ["Guests on Y's site in Y3Al5O12 (Ia-3d)", "Mo on Y's site in different crystals"], "results": {"r²SCAN": {"method": {"name": "r²SCAN supercell at one k-point, searched from several starting structures in PBEsol, corrected for its size, and set against HSE06's band edges, with the energies of the states that are stable or nearly so from a larger supercell of 160 atoms", "program": "VASP 6.6.1 for the supercells and the alignment of the band edges, and our DFT code for the host's permittivities, gap in HSE06 and competing phases, with our own scripts for the search, the relaxations and the size correction", "known_error": "As it's run here, against 33 measured levels of 4d and 5d metals on a site (21 in Si or Ge), this method was 0.18 eV off on average, or 14% of the gap (35% at worst), and mostly too high, where guessing mid-gap is 26% off. Any that it didn't find in the gap (5) count as at its edge. That passed our mark. The tests of the method as it's run here weren't blind: the calculation, and our rules for which values count, were refined after results on those cases had been seen, though nothing was fitted to them. Formation energies were checked only for 8 interstitial 3d metals in Si, and were 0.43 eV (16%) from measured ones on average, and mostly too low.", "formation_energies": "They are VASP's, all lowered by 0.07 eV, which is our DFT code's difference from it on single points at a charge of +1, each with its own elements. That is because VASP's PAW files here are lighter."}, "values": {"host_band_gap_in_HSE06_eV": 6.25, "stable_charges": [3, 2, 1, 0, -1], "transition_levels": [{"charges": "+3/+2", "above_valence_band_eV": 0.9, "below_conduction_band_eV": 5.35}, {"charges": "+2/+1", "above_valence_band_eV": 2.2, "below_conduction_band_eV": 4.05}, {"charges": "+1/0", "above_valence_band_eV": 4.03, "below_conduction_band_eV": 2.22}, {"charges": "0/-1", "above_valence_band_eV": 5.43, "below_conduction_band_eV": 0.83}], "formation_energy_with_fermi_level_at_valence_band_top_eV": {"+3": -5.18, "+2": -4.28, "+1": -2.08, "0": 1.96, "-1": 7.38}, "formation_energy_with_fermi_level_in_mid_gap_eV": 1.05, "growth_for_these_energies": {"favours_the_defect": "most", "chemical_potentials_from_elements_at_0_K_eV": {"Mo": -0.06, "Y": -5.37}, "in_equilibrium_with": ["solid MoO₂ from the Materials Project", "solid Y₄Mo₄O₁₁ from the Materials Project", "solid Al₂O₃ from the Materials Project"]}, "unpaired_electrons": {"+3": 0, "+2": 1, "+1": 2, "0": 3, "-1": null}, "capture_of_a_carrier": {"charge_before": 0, "captures": "hole", "zero_phonon_line_eV": 4.03, "relaxation_energy_eV": 1.3, "mean_phonon_energy_meV": 57, "huang_rhys_factor": 23.0, "classical_barrier_to_nonradiative_capture_eV": 1.43, "emission_peak_if_radiative_eV": 2.73, "emission_width_at_300_K_eV": 0.72}}, "bader_charges": {"method": "Bader's partition of r²SCAN's density in our DFT code, on VASP's structures and spins, in units of e. They are usually much smaller than formal charges.", "by_the_cell's_charge": {"+3": {"guest": 2.82, "atom_that_it_replaces": 2.25, "nearest_neighbours": [{"element": "O", "count": 8, "mean_charge": -1.43, "in_the_perfect_crystal": -1.64}]}, "+2": {"guest": 2.57, "atom_that_it_replaces": 2.25, "nearest_neighbours": [{"element": "O", "count": 8, "mean_charge": -1.49, "in_the_perfect_crystal": -1.64}]}, "+1": {"guest": 2.29, "atom_that_it_replaces": 2.25, "nearest_neighbours": [{"element": "O", "count": 8, "mean_charge": -1.55, "in_the_perfect_crystal": -1.64}]}, "0": {"guest": 1.91, "atom_that_it_replaces": 2.25, "nearest_neighbours": [{"element": "O", "count": 6, "mean_charge": -1.58, "in_the_perfect_crystal": -1.64}]}, "−1": {"guest": 1.44, "atom_that_it_replaces": 2.25, "nearest_neighbours": [{"element": "O", "count": 8, "mean_charge": -1.63, "in_the_perfect_crystal": -1.64}]}}}, "second_code": {"method": "Our DFT code repeated the stable states in r²SCAN as single points on VASP's structures and spins, with its own PAW files and its own energies of the elements. It then searched each for a lower electronic state, with the spin free and the atoms held. The structures, the band edges, any change in a larger supercell and any hydrogen-like estimate are taken from the first calculation, so those aren't checked.", "levels_above_valence_band": {"(+3/+2)": {"VASP_eV": 0.9, "dft_eV": 0.92, "difference_as_percent_of_the_gap": 0.3}, "(+2/+1)": {"VASP_eV": 2.2, "dft_eV": 2.22, "difference_as_percent_of_the_gap": 0.3}, "(+1/0)": {"VASP_eV": 4.03, "dft_eV": 4.03, "difference_as_percent_of_the_gap": 0.0}, "(0/−1)": {"VASP_eV": 5.43, "dft_eV": 5.43, "difference_as_percent_of_the_gap": 0.0}}, "formation_energy_from_the_elements_in_mid_gap": {"VASP_eV": 6.43, "dft_eV": 6.36, "difference_as_percent": -1.1}, "search_by_charge": {"+3": "It found no state more than 0.05 eV lower.", "+2": "It found no state more than 0.05 eV lower.", "+1": "It found no state more than 0.05 eV lower.", "0": "It found no state more than 0.05 eV lower.", "−1": "It found no state more than 0.05 eV lower."}}, "g0w0": {"method": "Our DFT code ran G₀W₀ from r²SCAN, without spin–orbit coupling, on the host's own cell, with a k-mesh of 2×2×2, and on the defect's closed shells, with the supercell's 80 sites and one k-point. A closed shell's quasiparticle gives the level with the atoms held, and our own code corrects that for the cell's size, taking its charge as a point. VASP's energy of the relaxation that follows is added where an electron leaves, and subtracted where one arrives. A level that takes several electrons at once is the mean of its steps. These levels weren't converged in the cell's size or checked against measurements, and a d or f level can depend strongly on the functional from which G₀W₀ starts.", "host's_gap_eV": 7.38, "levels": {"(+3/+2)": {"r²SCAN's_level_as_percent_of_HSE06's_gap": 14, "G₀W₀'s_level_above_its_valence_band_eV": 1.09, "as_percent_of_its_gap": 15, "steps": [{"from_charge": 3, "to_charge": 2, "G₀W₀'s_level_with_the_atoms_held_eV": 1.86, "r²SCAN's_relaxation_energy_eV": 0.8, "change_in_a_larger_supercell_eV": 0.04}]}}}}, "HSE06": {"method": {"name": "HSE06 supercell at one k-point, with the atoms relaxed from where r²SCAN left them after a search in PBEsol, and corrected for its size, with r²SCAN's changes of energy in a larger supercell of 160 atoms", "program": "Our DFT code, after the semilocal runs in VASP 6.6.1, with our own scripts for the search, the relaxations and the size correction", "known_error": "As it's run here, against 33 measured levels of 4d and 5d metals on a site (21 in Si or Ge), this method was 0.12 eV off on average, or 10% of the gap (32% at worst), and mostly too high, where guessing mid-gap is 26% off. Any that it didn't find in the gap (6) count as at its edge. That passed our mark. The tests of the method as it's run here weren't blind: the calculation, and our rules for which values count, were refined after results on those cases had been seen, though nothing was fitted to them."}, "values": {"host_band_gap_eV": 6.28, "stable_charges": [3, 2, 1, 0, -1], "transition_levels": [{"charges": "+3/+2", "above_valence_band_eV": 0.57, "below_conduction_band_eV": 5.71}, {"charges": "+2/+1", "above_valence_band_eV": 2.01, "below_conduction_band_eV": 4.27}, {"charges": "+1/0", "above_valence_band_eV": 3.82, "below_conduction_band_eV": 2.47}, {"charges": "0/-1", "above_valence_band_eV": 5.26, "below_conduction_band_eV": 1.03}], "capture_of_a_carrier": {"charge_before": 0, "captures": "hole", "zero_phonon_line_eV": 3.82, "relaxation_energy_eV": 1.35, "mean_phonon_energy_meV": 58, "huang_rhys_factor": 23.1, "classical_barrier_to_nonradiative_capture_eV": 1.12, "emission_peak_if_radiative_eV": 2.46, "emission_width_at_300_K_eV": 0.73}}}, "DD-RSH-CAM": {"method": {"name": "DD-RSH-CAM supercell at one k-point, with the atoms relaxed from where r²SCAN left them after a search in PBEsol, and corrected for its size, with r²SCAN's changes of energy in a larger supercell of 160 atoms", "program": "Our DFT code, after the semilocal runs in VASP 6.6.1, with our own scripts for the search, the relaxations and the size correction", "known_error": "As it's run here, against 31 measured levels of 4d and 5d metals on a site (21 in Si or Ge), this method was 0.17 eV off on average, or 13% of the gap (32% at worst), and mostly too high, where guessing mid-gap is 25% off. Any that it didn't find in the gap (6) count as at its edge. That passed our mark. It gave no value for 2 more. The tests of the method as it's run here weren't blind: the calculation, and our rules for which values count, were refined after results on those cases had been seen, though nothing was fitted to them."}, "values": {"host_band_gap_eV": 8.08, "stable_charges": [3, 2, 1, 0, -1], "transition_levels": [{"charges": "+3/+2", "above_valence_band_eV": 1.31, "below_conduction_band_eV": 6.76}, {"charges": "+2/+1", "above_valence_band_eV": 2.78, "below_conduction_band_eV": 5.3}, {"charges": "+1/0", "above_valence_band_eV": 4.61, "below_conduction_band_eV": 3.47}, {"charges": "0/-1", "above_valence_band_eV": 6.23, "below_conduction_band_eV": 1.85}], "capture_of_a_carrier": {"charge_before": 0, "captures": "hole", "zero_phonon_line_eV": 4.61, "relaxation_energy_eV": 1.42, "mean_phonon_energy_meV": 61, "huang_rhys_factor": 23.2, "classical_barrier_to_nonradiative_capture_eV": 1.79, "emission_peak_if_radiative_eV": 3.19, "emission_width_at_300_K_eV": 0.76}}}}, "agreement": "The functionals r²SCAN, HSE06 and DD-RSH-CAM agree that this defect can turn positive (a donor level) or negative (an acceptor level), and that it is stable at a charge of +3, +2, +1, 0 and −1. A level counts here however deep it is, and needn't dope the crystal. Of the levels that can be compared, (0/−1) differs most: r²SCAN, HSE06 and DD-RSH-CAM put it 87%, 84% and 77% of the way up their gaps, and differ by 10% of the gap. These results aren't independent: the hybrids start from r²SCAN's structures and spins, or from each other's, and try no other charge, and r²SCAN takes HSE06's band edges.", "formation_energy_from_the_elements_in_mid_gap": {"about": "The guest comes from its element at 0 K, and any atom that it replaces returns to its own, so no compound limits their chemical potentials. The Fermi level is in the middle of HSE06's gap, and each method has its own lowest charge there. The elements have r²SCAN's structures and magnetic orders in each method, but for weak moments and moves worth under 0.05 eV, and any change that r²SCAN found in a larger supercell is added in each. Unless it's noted otherwise, the r²SCAN and rev-vdW-DF2 values are VASP's, shifted by our DFT code's difference from it on single points in r²SCAN. The HSE06 value comes from the same code and supercells as its levels, with no dispersion forces. The rev-vdW-DF2 value comes from single points in VASP on r²SCAN's structures and spins, at each charge within 0.5 eV of the lowest in r²SCAN. HSE06's and rev-vdW-DF2's formation energies haven't been checked against measurements. HSE06's value rests on elemental Mo and Y, and a hybrid is poorly suited to a metal with partly filled d bands.", "r²SCAN": {"program": "VASP, shifted towards our DFT code", "charge": 1, "energy_eV": 6.36}, "HSE06": {"program": "our DFT code", "charge": 1, "energy_eV": 6.43, "by_charge_with_fermi_level_at_valence_band_top_eV": {"+3": 0.7, "+2": 1.27, "+1": 3.28, "0": 7.1, "−1": 12.36}}, "rev-vdW-DF2": {"program": "VASP, shifted towards our DFT code", "charge": 1, "energy_eV": 6.43}, "agreement": {"on_the_sign": "they agree", "spread_eV": 0.07, "spread_as_percent_of_the_mean_size": 1}}, "explaining_quantities": {"about": "These are for the first supercell, and the charges that came out stable, except those whose energy is only an estimate. Each functional relaxes from the last one's structure, and stops once it's predicted to gain under 8 meV more (16 in r²SCAN, after its first step), so distances may be a few hundredths of an Å off its own minimum, or still the last one's. One k-point can split bonds that should be equal, by as much as 6% for a soft centre in a narrow gap, and so a splitting of that size doesn't show a real distortion. A guest's move off its site may be false too. Orbitals are Kohn–Sham ones at the supercell's one k-point, which misses the band edges, and count from that functional's own valence-band top with no correction for the cell's charge, so they aren't transition levels. The nearest atoms needn't all be bonded.", "host_band_edges_on_r²SCAN's_structure_with_the_mean_potentials_aligned": {"r²SCAN": {"valence_band_top_eV": 0.0, "conduction_band_bottom_eV": 5.12}, "HSE06": {"valence_band_top_eV": -0.83, "conduction_band_bottom_eV": 5.42}}, "host_static_permittivity_in_r²SCAN_principal_values": [11.2, 11.2, 11.2], "r²SCAN": {"moments_and_shares": "within VASP's atomic spheres", "nearest_atoms_of_the_replaced_atom_Å": {"O": [2.31, 2.31, 2.31, 2.31, 2.44, 2.44, 2.44, 2.44]}, "by_charge": {"+3": {"nearest_atoms_Å": {"O": [2.04, 2.04, 2.04, 2.04, 2.18, 2.18, 2.23, 2.24]}, "guest_off_its_site_Å": 0.02, "largest_move_of_a_host_atom_Å": 0.3, "the_cell's_moment_μB": 0, "highest_filled_orbital": {"eV": -0.16, "percent_on_the_guest": 0}, "lowest_empty_orbital": {"eV": 1.01, "percent_on_the_guest": 74}}, "+2": {"no_atom_moved_in_this_functional": true, "nearest_atoms_Å": {"O": [2.09, 2.09, 2.1, 2.1, 2.25, 2.26, 2.27, 2.27]}, "guest_off_its_site_Å": 0.01, "largest_move_of_a_host_atom_Å": 0.24, "the_cell's_moment_μB": 1, "moment_on_the_guest_μB": 0.95, "highest_filled_orbital": {"eV": 0.79, "percent_on_the_guest": 72}, "lowest_empty_orbital": {"eV": 2.15, "percent_on_the_guest": 71}}, "+1": {"no_atom_moved_in_this_functional": true, "nearest_atoms_Å": {"O": [2.17, 2.17, 2.18, 2.18, 2.3, 2.3, 2.31, 2.31]}, "guest_off_its_site_Å": 0.0, "largest_move_of_a_host_atom_Å": 0.14, "the_cell's_moment_μB": 2, "moment_on_the_guest_μB": 1.76, "highest_filled_orbital": {"eV": 1.72, "percent_on_the_guest": 71}, "lowest_empty_orbital": {"eV": 3.72, "percent_on_the_guest": 87}}, "0": {"nearest_atoms_Å": {"O": [2.16, 2.16, 2.27, 2.27, 2.32, 2.32, 2.65, 2.65]}, "guest_off_its_site_Å": 0.07, "largest_move_of_a_host_atom_Å": 0.2, "the_cell's_moment_μB": 3, "moment_on_the_guest_μB": 2.61, "highest_filled_orbital": {"eV": 2.99, "percent_on_the_guest": 80}, "lowest_empty_orbital": {"eV": 4.79, "percent_on_the_guest": 78}}, "-1": {"is_settled": false, "nearest_atoms_Å": {"O": [2.26, 2.26, 2.27, 2.28, 2.61, 2.61, 2.64, 2.65]}, "guest_off_its_site_Å": 0.02, "largest_move_of_a_host_atom_Å": 0.19, "the_cell's_moment_μB": 4, "moment_on_the_guest_μB": 3.39, "highest_filled_orbital": {"eV": 4.39, "percent_on_the_guest": 82}, "lowest_empty_orbital": {"eV": 5.38, "percent_on_the_guest": 11}}}}, "HSE06": {"moments_and_shares": "Hirshfeld's and Voronoi's, in our DFT code", "nearest_atoms_of_the_replaced_atom_Å": {"O": [2.3, 2.3, 2.31, 2.31, 2.44, 2.44, 2.44, 2.44]}, "by_charge": {"+3": {"nearest_atoms_Å": {"O": [2.01, 2.02, 2.02, 2.02, 2.16, 2.16, 2.22, 2.23]}, "guest_off_its_site_Å": 0.02, "largest_move_of_a_host_atom_Å": 0.33, "the_cell's_moment_μB": 0, "highest_filled_orbital": {"eV": -0.16, "percent_on_the_guest": 0}, "lowest_empty_orbital": {"eV": 2.18, "percent_on_the_guest": 65}}, "+2": {"nearest_atoms_Å": {"O": [2.07, 2.07, 2.07, 2.07, 2.25, 2.25, 2.26, 2.26]}, "guest_off_its_site_Å": 0.0, "largest_move_of_a_host_atom_Å": 0.25, "the_cell's_moment_μB": 1, "moment_on_the_guest_μB": 0.89, "highest_filled_orbital": {"eV": 0.62, "percent_on_the_guest": 57}, "lowest_empty_orbital": {"eV": 3.5, "percent_on_the_guest": 61}}, "+1": {"no_atom_moved_in_this_functional": true, "nearest_atoms_Å": {"O": [2.17, 2.17, 2.17, 2.17, 2.3, 2.3, 2.31, 2.31]}, "guest_off_its_site_Å": 0.0, "largest_move_of_a_host_atom_Å": 0.14, "the_cell's_moment_μB": 2, "moment_on_the_guest_μB": 1.7, "highest_filled_orbital": {"eV": 1.56, "percent_on_the_guest": 57}, "lowest_empty_orbital": {"eV": 4.91, "percent_on_the_guest": 71}}, "0": {"nearest_atoms_Å": {"O": [2.14, 2.14, 2.26, 2.26, 2.31, 2.31, 2.65, 2.65]}, "guest_off_its_site_Å": 0.07, "largest_move_of_a_host_atom_Å": 0.2, "the_cell's_moment_μB": 3, "moment_on_the_guest_μB": 2.52, "highest_filled_orbital": {"eV": 2.92, "percent_on_the_guest": 68}, "lowest_empty_orbital": {"eV": 6.07, "percent_on_the_guest": 56}}, "-1": {"nearest_atoms_Å": {"O": [2.25, 2.25, 2.27, 2.27, 2.63, 2.63, 2.66, 2.66]}, "guest_off_its_site_Å": 0.02, "largest_move_of_a_host_atom_Å": 0.2, "the_cell's_moment_μB": 4, "moment_on_the_guest_μB": 3.31, "highest_filled_orbital": {"eV": 4.32, "percent_on_the_guest": 71}, "lowest_empty_orbital": {"eV": 6.55, "percent_on_the_guest": 7}}}}, "DD-RSH-CAM": {"moments_and_shares": "Hirshfeld's and Voronoi's, in our DFT code", "nearest_atoms_of_the_replaced_atom_Å": {"O": [2.3, 2.3, 2.3, 2.3, 2.46, 2.46, 2.46, 2.46]}, "by_charge": {"+3": {"nearest_atoms_Å": {"O": [2.0, 2.0, 2.0, 2.0, 2.15, 2.16, 2.22, 2.23]}, "guest_off_its_site_Å": 0.02, "largest_move_of_a_host_atom_Å": 0.34, "the_cell's_moment_μB": 0, "highest_filled_orbital": {"eV": -0.15, "percent_on_the_guest": 0}, "lowest_empty_orbital": {"eV": 4.0, "percent_on_the_guest": 68}}, "+2": {"nearest_atoms_Å": {"O": [2.06, 2.06, 2.06, 2.06, 2.26, 2.26, 2.27, 2.27]}, "guest_off_its_site_Å": 0.0, "largest_move_of_a_host_atom_Å": 0.26, "the_cell's_moment_μB": 1, "moment_on_the_guest_μB": 0.94, "highest_filled_orbital": {"eV": 0.32, "percent_on_the_guest": 49}, "lowest_empty_orbital": {"eV": 5.27, "percent_on_the_guest": 62}}, "+1": {"nearest_atoms_Å": {"O": [2.14, 2.14, 2.15, 2.15, 2.31, 2.31, 2.31, 2.32]}, "guest_off_its_site_Å": 0.0, "largest_move_of_a_host_atom_Å": 0.16, "the_cell's_moment_μB": 2, "moment_on_the_guest_μB": 1.73, "highest_filled_orbital": {"eV": 1.46, "percent_on_the_guest": 51}, "lowest_empty_orbital": {"eV": 7.03, "percent_on_the_guest": 68}}, "0": {"nearest_atoms_Å": {"O": [2.12, 2.12, 2.26, 2.26, 2.33, 2.33, 2.66, 2.67]}, "guest_off_its_site_Å": 0.08, "largest_move_of_a_host_atom_Å": 0.2, "the_cell's_moment_μB": 3, "moment_on_the_guest_μB": 2.56, "highest_filled_orbital": {"eV": 2.69, "percent_on_the_guest": 66}, "lowest_empty_orbital": {"eV": 8.08, "percent_on_the_guest": 45}}, "-1": {"nearest_atoms_Å": {"O": [2.25, 2.25, 2.27, 2.27, 2.64, 2.64, 2.68, 2.68]}, "guest_off_its_site_Å": 0.02, "largest_move_of_a_host_atom_Å": 0.21, "the_cell's_moment_μB": 4, "moment_on_the_guest_μB": 3.36, "highest_filled_orbital": {"eV": 4.32, "percent_on_the_guest": 71}, "lowest_empty_orbital": {"eV": 8.38, "percent_on_the_guest": 3}}}}}, "structure": {"host": {"relaxed_in": "r²SCAN", "relaxed_by": "our DFT code", "cell": {"a": 12.01}, "sites": [["Y", "24c", 0.125, 0, 0.25], ["Al", "16a", 0, 0, 0], ["Al", "24d", 0.375, 0, 0.25], ["O", "96h", 0.0307, 0.0504, 0.649]], "starting_structure": "a measured one from the Crystallography Open Database"}, "defect_in_r²SCAN": {"supercell_vectors_Å": [[6.005, 6.005, -6.005], [6.005, 6.005, 6.005], [6.005, -6.005, -6.005]], "the_16_nearest_atoms_from_the_guest_by_charge_Å": {"+3": [["O", -1.65, -0.43, 1.12], ["O", 1.64, 1.13, -0.46], ["O", -1.64, 0.46, -1.13], ["O", 1.65, -1.12, 0.43], ["O", -0.36, -2.12, -0.36], ["O", 0.36, 0.36, 2.12], ["O", 0.35, -0.34, -2.18], ["O", -0.35, 2.19, 0.35], ["Al", -2.98, 0.02, -0.01], ["Al", 2.98, 0.01, -0.01], ["Al", 1.51, -3.02, -0.02], ["Al", -1.51, 0.03, 3.02], ["Al", -1.5, 0.0, -3.04], ["Al", 1.49, 3.04, 0.0], ["Al", -1.53, -2.93, -1.52], ["Al", 1.53, 1.52, 2.93]], "+2": [["O", -1.69, -0.47, 1.13], ["O", 1.69, -1.13, 0.47], ["O", -1.69, 0.49, -1.14], ["O", 1.69, 1.14, -0.49], ["O", 0.33, 0.37, 2.2], ["O", -0.32, -2.2, -0.38], ["O", -0.32, 2.21, 0.37], ["O", 0.32, -0.37, -2.21], ["Al", -2.98, 0.01, -0.01], ["Al", 2.99, 0.01, -0.01], ["Al", -1.49, 0.02, 3.01], ["Al", 1.49, -3.01, -0.02], ["Al", -1.49, -0.01, -3.02], ["Al", 1.49, 3.02, 0.01], ["Al", 1.51, 1.51, 2.95], ["Al", -1.51, -2.95, -1.51]], "+1": [["O", -1.75, -0.6, 1.14], ["O", 1.75, -1.14, 0.6], ["O", 1.75, 1.14, -0.61], ["O", -1.75, 0.61, -1.14], ["O", -0.27, -2.26, -0.38], ["O", 0.27, 0.38, 2.26], ["O", 0.27, -0.38, -2.26], ["O", -0.27, 2.26, 0.38], ["Al", -2.97, 0.0, 0.0], ["Al", 2.98, 0.0, 0.0], ["Al", 1.5, -2.99, 0.0], ["Al", -1.5, 0.0, 2.99], ["Al", -1.5, 0.0, -2.99], ["Al", 1.5, 2.99, 0.0], ["Al", -1.49, -2.95, -1.5], ["Al", 1.49, 1.5, 2.95]], "0": [["O", 1.71, -1.19, 0.59], ["O", 1.71, 1.19, -0.59], ["O", -1.84, -0.67, 1.14], ["O", -1.84, 0.67, -1.14], ["O", 0.21, -0.4, -2.28], ["O", 0.21, 0.4, 2.28], ["O", -0.35, -2.6, -0.38], ["O", -0.35, 2.6, 0.38], ["Al", 2.9, 0.0, 0.0], ["Al", -3.02, 0.0, 0.0], ["Al", -1.55, 0.0, -2.96], ["Al", -1.55, 0.0, 2.96], ["Al", 1.41, -3.04, -0.01], ["Al", 1.41, 3.04, 0.01], ["Al", 1.43, 1.51, 2.96], ["Al", 1.42, -1.51, -2.96]], "-1, not settled": [["O", -1.81, 0.65, -1.19], ["O", 1.81, -1.19, 0.66], ["O", 1.81, 1.22, -0.63], ["O", -1.81, -0.63, 1.23], ["O", -0.28, -2.57, -0.37], ["O", 0.28, -0.37, -2.57], ["O", 0.28, 0.4, 2.6], ["O", -0.28, 2.6, 0.4], ["Al", -2.94, 0.01, 0.02], ["Al", 2.94, 0.01, 0.01], ["Al", -1.48, 0.01, -2.99], ["Al", 1.48, -2.99, 0.01], ["Al", 1.48, 3.01, 0.02], ["Al", -1.48, 0.02, 3.02], ["Y", 1.47, 1.5, -2.98], ["Y", -1.48, -2.99, 1.5]]}}}, "notes": {"on all the methods": ["Charges from +3 to −1 were calculated, in a supercell of 80 atoms whose images lie 10.4 Å apart. There, at one mean-value k-point, away from Γ, VASP relaxed 46 defect structures with PBEsol, and then, with r²SCAN, the best at each charge that the defect held. A relaxation stops, often at its first step in the second functional, once it is predicted to gain under 4 meV more in the first or 8 meV in the second (16 after its first step), and that gain is counted. One that runs out of steps may have up to 50 meV left. The size correction (after Kumagai and Oba) uses a static permittivity of 11.2. Of the structures in PBEsol, 20 began from random distortions, at charges of +3, +2, +1, 0 and −1. Where PBEsol left other forms near the best there, the lowest few were relaxed in r²SCAN too. Last, four in PBEsol began from the best structure of a nearby charge. That stage found no clearly lower state that is counted. Since the first supercell's size can decide between close structures, two more of them, at charges of +1 and 0, were relaxed in r²SCAN in a larger one too. No clearly lower state came of that. Afterwards the best structure was relaxed again in r²SCAN with another net moment: 2 μB at −1 and 4 μB at −1. Such starting structures were picked by the spins that a hybrid or a second code had found in a first pass, by close d orbitals, or by the next charge's new spin. That gave a lower state, in the first supercell by 0.20 eV at −1 (from 0 to 4 μB).", "Only the nearest neighbours are listed, so longer bonds may be left out.", "Every value leaves out spin–orbit coupling, which in r²SCAN hardly changes the host's gap.", "The host was relaxed with its symmetry kept. On a coarser k-mesh that both codes took, VASP's gap with the supercell's PAW files differs from our DFT code's in HSE06 by +0.012 eV (+0.2%).", "DD-RSH-CAM's share of exact exchange comes from the electronic permittivity in r²SCAN, and wasn't made self-consistent. Fitted to the screening in the random-phase approximation on r²SCAN's bands, its inverse range is 1.45 Å⁻¹.", "The search can still miss a lower structure. In 91 settled defects of a random sample, twelve further random starting structures at each charge that they held lowered the least energy at some Fermi level by over 0.1 eV in 11, in r²SCAN's first supercell. The median of those falls was 0.4 eV (17% of the gap), and the largest 1.9 eV. Counting unstable charges too, 27 of 424 states fell by over 0.1 eV. This record's values include no such further random structures.", "To scale any error here, 0.1 eV is 1.6% of this crystal's gap in HSE06. The tests and other runs of ours that the methods' notes cite mostly used earlier builds of the programs."], "on r²SCAN": ["Aligned by the mean electrostatic potential, HSE06's valence-band top lies 0.83 eV below r²SCAN's, and its conduction-band bottom 0.31 eV above r²SCAN's, whose gap is 5.12 eV with the supercell's settings. Unless it is said below, a deep level stays put while those edges move, so its depth changes by that edge's shift.", "With r²SCAN, VASP also relaxed the states that are stable or nearly so in a larger supercell, of 160 atoms whose images lie 12.0 Å apart, and corrected them likewise. That changed their energies by −0.10 eV at +3, −0.07 eV at +2, −0.04 eV at +1, +0.01 eV at 0 and −0.02 eV at −1. The results include those changes, while the structures and the relaxation that follows a capture are the first cell's. Any other charge takes the change of the nearest one that was repeated. Counting from the valence-band top, the first cell alone gave (+3/+2) at 0.86 eV; (+2/+1) at 2.17 eV; (+1/0) at 3.98 eV; (0/−1) at 5.46 eV.", "At a charge of +3, it has 8 O at 2.04 to 2.24 Å, where Y had 8 O at 2.31 to 2.44 Å. At a charge of +2, with one unpaired electron and 97% of the atoms' spin on one Mo, it has 8 O at 2.09 to 2.27 Å, where Y had 8 O at 2.31 to 2.44 Å. At a charge of +1, with two unpaired electrons and 94% of the atoms' spin on one Mo, it has 8 O at 2.17 to 2.31 Å, where Y had 8 O at 2.31 to 2.44 Å. At a charge of 0, with three unpaired electrons and 93% of the atoms' spin on one Mo, it has 6 O at 2.16 to 2.32 Å, where Y had 8 O at 2.31 to 2.44 Å (of which 2 O are now 2.65 Å away). At a charge of −1, with four unpaired electrons and 93% of the atoms' spin on one Mo, it has 8 O at 2.26 to 2.65 Å, where Y had 8 O at 2.31 to 2.44 Å.", "At a charge of 0 the defect can capture a hole from the valence-band top, which frees 4.03 eV. The atoms then move, by 2.5 amu^½ Å in mass-weighted distance, and give 1.30 eV to phonons, so the emission peaks at 2.73 eV. Of that relaxation, 0.41 eV is the correction for the cell's size, mostly for the ions' polarisation beyond it. The motion and its forces are only those within the cell. By the forces that set off that motion, the phonons' mean energy is 57 meV, and so the Huang–Rhys factor is 23. That makes the band 0.64 eV wide at half its height in the cold, and 0.72 eV at 300 K. The two states' parabolas cross 1.4 eV up, which is the classical barrier to capture without light. Any error in HSE06's gap passes into these energies. Stiff modes rule the phonons' mean energy, so the Huang–Rhys factor is a lower bound. This isn't the light of a transition within Mo's own d or f shells, which wasn't calculated. The hole is taken from its band's edge, though by this method it first traps itself in this crystal, by 0.66 eV, which would lower the zero-phonon line by as much. In our tests of an earlier version of this method in GaN, emission peaks were 0.15 to 0.9 eV too low, or 4 to 26% of its gap.", "Where Mo has a partly filled d or f shell, its levels are less sure, since r²SCAN misplaces such a shell. The spin isn't settled, since in the first supercell, with two unpaired electrons the charge of −1 lies only about 0.11 eV higher than with four.", "O₂ is taken as no richer than at 1000 K and 1 bar, and all else is at 0 K. With the Fermi level less than 2.14 eV above the valence-band top its energy is below zero, so it would form until it had pushed the Fermi level back.", "The size correction reaches 1.9 eV in the first supercell, so the energy at a charge of +3 is less sure. HSE06 often makes so wide a gap too narrow, by a few tenths of an eV or, in the widest, by over 2 eV, so levels may lie further from one edge or both than is given, and one just inside the true gap may be missed. The edges' error also passes into the formation energies of charged states, and of those with a shallow or localised carrier.", "The chemical potentials rest on energies at 0 K in r²SCAN, by our DFT code, of the elements, the host and any competing phases, each relaxed within its symmetry and searched for lower magnetic states in small cells. Those phases were picked from lists of known and predicted crystals by earlier calculations and learned potentials' estimates, so one may have been missed. Unmeasured cells that seem to be only the host with a little of the guest weren't counted."], "on HSE06": ["Our DFT code then relaxed the perfect cell and eight of the defect's structures in HSE06, on the same lattice. The perfect cell's atoms moved by up to 0.01 Å, which gained 0.02 eV, and the defect's structures were given the same moves beforehand. The valence-band top and the gap of 6.28 eV are HSE06's by our DFT code for the crystal's own cell, whose atoms were relaxed likewise, but on a k-mesh and with its symmetry kept. That widened the gap by 0.03 eV.", "At each structure's end our DFT code searched for a lower electronic state, with the net spin free. The atoms were held in that search, so it can miss a state that is lower only once they have moved. For the states that count it found none more than 0.03 eV lower.", "With r²SCAN, VASP also relaxed the states that are stable or nearly so in a larger supercell, of 160 atoms whose images lie 12.0 Å apart, and corrected them likewise. That changed their energies by −0.10 eV at +3, −0.07 eV at +2, −0.04 eV at +1, +0.01 eV at 0 and −0.02 eV at −1. HSE06 wasn't run in that cell, and its energies at those charges are given the same changes. Any other charge takes the change of the nearest one that was repeated.", "As the Fermi level rises through the gap, the defect's charge goes from +3 to +2, then +1, then 0, then −1. (+3/+2) lies 0.57 eV above the valence-band top and 5.71 eV below the conduction-band bottom. (+2/+1) lies 2.01 eV above the valence-band top and 4.27 eV below the conduction-band bottom. (+1/0) lies 3.82 eV above the valence-band top and 2.47 eV below the conduction-band bottom. (0/−1) lies 5.26 eV above the valence-band top and 1.03 eV below the conduction-band bottom.", "Counting from the valence-band top, the study from r²SCAN's energies, in HSE06's gap of 6.25 eV on r²SCAN's structure, has (+3/+2) at 0.90 eV; (+2/+1) at 2.20 eV; (+1/0) at 4.03 eV; (0/−1) at 5.43 eV.", "At a charge of +3, it has 8 O at 2.01 to 2.23 Å, where Y had 8 O at 2.30 to 2.44 Å. At a charge of +2, with one unpaired electron and 89% of the atoms' spin on one Mo, it has 8 O at 2.07 to 2.26 Å, where Y had 8 O at 2.30 to 2.44 Å. At a charge of +1, with two unpaired electrons and 85% of the atoms' spin on one Mo, it has 8 O at 2.17 to 2.31 Å, where Y had 8 O at 2.30 to 2.44 Å. At a charge of 0, with three unpaired electrons and 84% of the atoms' spin on one Mo, it has 6 O at 2.14 to 2.31 Å, where Y had 8 O at 2.30 to 2.44 Å (of which 2 O are now 2.65 Å away). At a charge of −1, with four unpaired electrons and 83% of the atoms' spin on one Mo, it has 8 O at 2.25 to 2.66 Å, where Y had 8 O at 2.30 to 2.44 Å.", "The defect's own relaxation in HSE06 gained 0.03 eV at +3, 0.01 eV at +2, 0.00 eV at +1, 0.01 eV at 0 and 0.02 eV at −1.", "At a charge of 0 the defect can capture a hole from the valence-band top, which frees 3.82 eV. The atoms then move, by 2.6 amu^½ Å in mass-weighted distance, and give 1.35 eV to phonons, so the emission peaks at 2.46 eV. Of that relaxation, 0.42 eV is the correction for the cell's size, mostly for the ions' polarisation beyond it. The motion and its forces are only those within the cell. By the forces that set off that motion, the phonons' mean energy is 58 meV, and so the Huang–Rhys factor is 23. That makes the band 0.66 eV wide at half its height in the cold, and 0.73 eV at 300 K. The two states' parabolas cross 1.1 eV up, which is the classical barrier to capture without light. Any error in HSE06's gap passes into these energies. Stiff modes rule the phonons' mean energy, so the Huang–Rhys factor is a lower bound. This isn't the light of a transition within Mo's own d or f shells, which wasn't calculated. This hybrid's light, as it's calculated here, wasn't checked against measurement.", "Where Mo has a partly filled d or f shell, its levels are less sure, since its starting structures and spins come from semilocal functionals, and a hybrid too can misplace such a shell.", "HSE06 often makes so wide a gap too narrow, by a few tenths of an eV or, in the widest, by over 2 eV, so levels may lie further from one edge or both than is given, and one just inside the true gap may be missed."], "on DD-RSH-CAM": ["Our DFT code then relaxed the perfect cell and eight of the defect's structures in DD-RSH-CAM, on the same lattice. The perfect cell's atoms moved by up to 0.02 Å, which gained 0.08 eV, and the defect's structures were given the same moves beforehand. The valence-band top and the gap of 8.08 eV are DD-RSH-CAM's by our DFT code for the crystal's own cell, whose atoms were relaxed likewise, but on a k-mesh and with its symmetry kept. That widened the gap by 0.01 eV. DD-RSH-CAM's share of exact exchange falls from 100% at short range to 29% at long range, which is the inverse of the crystal's electronic permittivity, and is half way between at 0.3 Å.", "At each structure's end our DFT code searched for a lower electronic state, with the net spin free. The atoms were held in that search, so it can miss a state that is lower only once they have moved. For the states that count it found none more than 0.03 eV lower.", "With r²SCAN, VASP also relaxed the states that are stable or nearly so in a larger supercell, of 160 atoms whose images lie 12.0 Å apart, and corrected them likewise. That changed their energies by −0.10 eV at +3, −0.07 eV at +2, −0.04 eV at +1, +0.01 eV at 0 and −0.02 eV at −1. DD-RSH-CAM wasn't run in that cell, and its energies at those charges are given the same changes. Any other charge takes the change of the nearest one that was repeated.", "As the Fermi level rises through the gap, the defect's charge goes from +3 to +2, then +1, then 0, then −1. (+3/+2) lies 1.31 eV above the valence-band top and 6.76 eV below the conduction-band bottom. (+2/+1) lies 2.78 eV above the valence-band top and 5.30 eV below the conduction-band bottom. (+1/0) lies 4.61 eV above the valence-band top and 3.47 eV below the conduction-band bottom. (0/−1) lies 6.23 eV above the valence-band top and 1.85 eV below the conduction-band bottom.", "Counting from the valence-band top, the study from r²SCAN's energies, in HSE06's gap of 6.3 eV, has (+3/+2) at 0.90 eV; (+2/+1) at 2.20 eV; (+1/0) at 4.03 eV; (0/−1) at 5.43 eV. That puts (+3/+2) 5.35 eV, (+2/+1) 4.05 eV, (+1/0) 2.22 eV and (0/−1) 0.83 eV below HSE06's conduction-band bottom.", "At a charge of +3, it has 8 O at 2.00 to 2.23 Å, where Y had 8 O at 2.30 to 2.46 Å. At a charge of +2, with one unpaired electron and 94% of the atoms' spin on one Mo, it has 8 O at 2.06 to 2.27 Å, where Y had 8 O at 2.30 to 2.46 Å. At a charge of +1, with two unpaired electrons and 87% of the atoms' spin on one Mo, it has 8 O at 2.14 to 2.32 Å, where Y had 8 O at 2.30 to 2.46 Å. At a charge of 0, with three unpaired electrons and 85% of the atoms' spin on one Mo, it has 6 O at 2.12 to 2.33 Å, where Y had 8 O at 2.30 to 2.46 Å (of which 2 O are now 2.67 Å away). At a charge of −1, with four unpaired electrons and 84% of the atoms' spin on one Mo, it has 8 O at 2.25 to 2.68 Å, where Y had 8 O at 2.30 to 2.46 Å.", "The defect's own relaxation in DD-RSH-CAM gained 0.10 eV at +3, 0.04 eV at +2, 0.01 eV at +1, 0.01 eV at 0 and 0.02 eV at −1.", "At a charge of 0 the defect can capture a hole from the valence-band top, which frees 4.61 eV. The atoms then move, by 2.6 amu^½ Å in mass-weighted distance, and give 1.42 eV to phonons, so the emission peaks at 3.19 eV. Of that relaxation, 0.45 eV is the correction for the cell's size, mostly for the ions' polarisation beyond it. The motion and its forces are only those within the cell. By the forces that set off that motion, the phonons' mean energy is 61 meV, and so the Huang–Rhys factor is 23. That makes the band 0.70 eV wide at half its height in the cold, and 0.76 eV at 300 K. The two states' parabolas cross 1.8 eV up, which is the classical barrier to capture without light. Any error in DD-RSH-CAM's gap passes into these energies. Stiff modes rule the phonons' mean energy, so the Huang–Rhys factor is a lower bound. This isn't the light of a transition within Mo's own d or f shells, which wasn't calculated. This hybrid's light, as it's calculated here, wasn't checked against measurement.", "Where Mo has a partly filled d or f shell, its levels are less sure, since its starting structures and spins come from semilocal functionals, and a hybrid too can misplace such a shell.", "In our tests on oxides of Zn, Cd or main-group metals, DD-RSH-CAM's gap was usually wider than the measured one, in nine of them by 0.7 eV on average. So this gap may be too wide, and levels may lie nearer one edge or both than is given."]}, "run_times": ["HSE06 single point, with a search for lower states, in our DFT code, 2 runs (80 atoms): 205 to 265 s each on 8 vCPUs (AMD EPYC).", "HSE06 relaxation, with a search for lower states, in our DFT code, 9 runs (80 atoms): 130 to 3,391 s each on 8 vCPUs (AMD EPYC, Intel Xeon).", "HSE06 band edges of the host in our DFT code (80 atoms): 66 s on 16 vCPUs (AMD EPYC).", "HSE06 relaxation of the host's own cell in our DFT code (80 atoms): 94 s on 8 vCPUs (AMD EPYC).", "HSE06 band edges of the host in our DFT code (80 atoms): 434 s on 8 vCPUs (Intel Xeon).", "DD-RSH-CAM single point, with a search for lower states, in our DFT code, 2 runs (80 atoms): 325 to 567 s each on 8 vCPUs (AMD EPYC).", "DD-RSH-CAM relaxation, with a search for lower states, in our DFT code, 9 runs (80 atoms): 237 to 5,046 s each on 8 vCPUs (AMD EPYC, Intel Xeon).", "DD-RSH-CAM band edges of the host in our DFT code (80 atoms): 80 s on 16 vCPUs (AMD EPYC).", "DD-RSH-CAM relaxation of the host's own cell in our DFT code (80 atoms): 570 s on 8 vCPUs (Intel Xeon).", "DD-RSH-CAM band edges of the host in our DFT code (80 atoms): 540 s on 8 vCPUs (Intel Xeon).", "HSE06 single point of a reference in our DFT code, 2 runs (1 to 2 atoms): 21 to 32 s each on 8 vCPUs (AMD EPYC).", "r²SCAN single point, with a search for lower states, in our DFT code, 6 runs (80 atoms): 43 to 202 s each on 8 vCPUs (AMD EPYC, Intel Xeon).", "r²SCAN single point of a reference in our DFT code, 2 runs (1 to 2 atoms): 4 to 11 s each on 8 vCPUs (AMD EPYC, Intel Xeon).", "G₀W₀ of the host in our DFT code (80 atoms): 156 s on 16 vCPUs (Intel Xeon).", "G₀W₀ of a doped supercell in our DFT code (80 atoms): 40 s on 16 vCPUs (AMD EPYC)."]}